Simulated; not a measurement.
{"series": "Guests put into the same voids of amorphous Cu₅₀Zr₅₀", "what_changes": "the guest", "about": "These values are gathered from the members' own records, and the series may have further members that aren't given here. A pair of members is compared in the methods that have both. The methods disagree on it if two put it in opposite orders, each by more than any stated margin, and it's otherwise too close to tell if one is within that margin. Signs are counted likewise. A percentage is null where the mean size is within the margin. Agreement between methods doesn't show that they're right.", "quantities": [{"quantity": "the mean solution energy of an extra atom that was put into a void, against its element, in eV", "methods_and_checks": ["Plane-wave PAW DFT, on paths that a learned potential proposed, in cells of 100 to 120 atoms that learned potentials quenched. The other methods are single points on them, and PBEsol's and RPBE's are scaled to their own volumes. This missed its check. In 16 scored cases in glasses of metals alone, the main method's mean barrier was on average 48% from the measured activation energy of diffusion (Hahn et al., 1987; Dörner and Mehrer, 1991; Sharma et al., 1994; Faupel et al., 2003; Rigoni et al., 2024), and too low in all, where our mark was 20%. So these single hops' barriers and rates shouldn't be taken for those of long-range diffusion. Changes between guests in one glass were off by a mean of 0.18 eV, or 65% of their measured size, and 8 of the 8 over 0.3 eV had the right sign. Ag's mean barrier in CuZr was 32% over a doubtful measurement that we had set aside beforehand. No solution energy was checked. Sites differ, so in nitrides and carbides a case's mean solution energy has a standard error of about 0.24 eV (34% of its typical size), and its mean barrier one of 0.23 eV (18%). In other hosts those are 0.16 eV (26%) and 0.18 eV (16%)."], "members": [{"member": "Li", "r²SCAN": 0.73, "PBEsol": 0.74, "RPBE": 0.69}, {"member": "B", "r²SCAN": -0.73, "PBEsol": -0.71, "RPBE": -0.65}, {"member": "Na", "note": "In 3 of 6 places it took a host atom's site.", "r²SCAN": 1.9, "PBEsol": 2.0, "RPBE": 1.88}, {"member": "Mg", "note": "In 2 of 6 places it took a host atom's site.", "r²SCAN": 0.82, "PBEsol": 0.86, "RPBE": 0.76}, {"member": "Al", "note": "In 1 of 6 places it took a host atom's site. Its record has doubts on 1 of 6 places.", "r²SCAN": -0.32, "PBEsol": -0.19, "RPBE": -0.24}, {"member": "Si", "note": "In 1 of 6 places it took a host atom's site.", "r²SCAN": -1.17, "PBEsol": -1.23, "RPBE": -1.09}, {"member": "P", "note": "Its record has doubts on 1 of 6 places.", "r²SCAN": -2.49, "PBEsol": -2.45, "RPBE": -2.22}, {"member": "K", "note": "In 3 of 6 places it took a host atom's site.", "r²SCAN": 3.72, "PBEsol": 3.68, "RPBE": 3.77}, {"member": "Ti", "note": "In 2 of 6 places it took a host atom's site.", "RPBE": 0.56}, {"member": "V", "note": "In 2 of 6 places it took a host atom's site.", "PBEsol": 0.74, "RPBE": 0.67}, {"member": "Cr"}, {"member": "Mn"}, {"member": "Fe"}, {"member": "Co"}, {"member": "Ni"}, {"member": "Cu", "note": "Its record has doubts on 1 of 6 places.", "r²SCAN": 0.03, "PBEsol": 0.06, "RPBE": 0.05}, {"member": "Zn", "note": "In 1 of 6 places it took a host atom's site. Its record has doubts on 1 of 6 places.", "r²SCAN": -0.08, "PBEsol": 0.01, "RPBE": 0.03}, {"member": "Ga", "note": "In 1 of 6 places it took a host atom's site. Its record has doubts on 1 of 6 places.", "r²SCAN": -0.68, "PBEsol": -0.56, "RPBE": -0.49}, {"member": "Ge", "note": "In 1 of 6 places it took a host atom's site. Its record has doubts on 1 of 6 places.", "r²SCAN": -1.04, "PBEsol": -1.02, "RPBE": -0.86}, {"member": "Y", "note": "In 4 of 6 places it took a host atom's site. Its record has doubts on 1 of 6 places.", "PBEsol": 0.85, "RPBE": 0.86}, {"member": "Zr", "note": "In 5 of 6 places it took a host atom's site.", "r²SCAN": 0.67, "PBEsol": 0.57, "RPBE": 0.58}, {"member": "Nb", "note": "In 1 of 6 places it took a host atom's site. Its record has doubts on 1 of 6 places.", "r²SCAN": 1.04, "PBEsol": 1.01, "RPBE": 0.98}, {"member": "Mo", "note": "In 2 of 6 places it took a host atom's site.", "r²SCAN": 0.79, "PBEsol": 0.75, "RPBE": 0.71}, {"member": "Ru", "note": "In 1 of 6 places it took a host atom's site. Its record has doubts on 1 of 6 places.", "r²SCAN": -0.7, "PBEsol": -0.5, "RPBE": -0.62}, {"member": "Rh", "note": "In 1 of 6 places it took a host atom's site. Its record has doubts on 2 of 6 places.", "r²SCAN": -1.19, "PBEsol": -1.04, "RPBE": -1.09}, {"member": "Pd", "note": "In 1 of 6 places it took a host atom's site. Its record has doubts on 2 of 6 places.", "r²SCAN": -0.86, "PBEsol": -0.81, "RPBE": -0.8}, {"member": "Ag", "note": "In 3 of 6 places it took a host atom's site. Its record has doubts on 2 of 6 places.", "r²SCAN": 0.51, "PBEsol": 0.49, "RPBE": 0.52}, {"member": "In", "note": "In 2 of 6 places it took a host atom's site. Its record has doubts on 2 of 6 places.", "r²SCAN": 0.09, "PBEsol": 0.21, "RPBE": 0.32}, {"member": "Sn", "note": "In 3 of 6 places it took a host atom's site. Its record has doubts on 1 of 6 places.", "r²SCAN": -0.56, "PBEsol": -0.47, "RPBE": -0.39}, {"member": "Sb", "note": "In 2 of 6 places it took a host atom's site. Its record has doubts on 1 of 6 places.", "r²SCAN": -0.77, "PBEsol": -0.69, "RPBE": -0.57}, {"member": "La", "note": "In 5 of 6 places it took a host atom's site.", "r²SCAN": 1.29, "PBEsol": 1.21, "RPBE": 1.18}, {"member": "Hf", "note": "In 5 of 6 places it took a host atom's site. Its record has doubts on 1 of 6 places.", "r²SCAN": 0.79, "PBEsol": 0.77, "RPBE": 0.74}, {"member": "Ta", "note": "In 1 of 6 places it took a host atom's site.", "r²SCAN": 1.21, "PBEsol": 1.15, "RPBE": 1.12}, {"member": "W", "note": "In 2 of 6 places it took a host atom's site. Its record has doubts on 1 of 6 places.", "PBEsol": 1.19, "RPBE": 1.15}, {"member": "Re", "note": "In 1 of 6 places it took a host atom's site.", "r²SCAN": 0.22, "PBEsol": 0.32, "RPBE": 0.24}, {"member": "Ir", "note": "In 1 of 6 places it took a host atom's site. Its record has doubts on 2 of 6 places.", "r²SCAN": -1.53, "PBEsol": -1.23, "RPBE": -1.38}, {"member": "Pt", "note": "In 2 of 6 places it took a host atom's site. Its record has doubts on 1 of 6 places.", "r²SCAN": -1.91, "PBEsol": -1.65, "RPBE": -1.73}, {"member": "Au", "note": "In 3 of 6 places it took a host atom's site. Its record has doubts on 2 of 6 places.", "r²SCAN": -0.74, "PBEsol": -0.68, "RPBE": -0.64}]}, {"quantity": "the mean barrier of the lowest single hop that was found from where it came to rest, in eV", "methods_and_checks": ["Plane-wave PAW DFT, on paths that a learned potential proposed, in cells of 100 to 120 atoms that learned potentials quenched. The other methods are single points on them, and PBEsol's and RPBE's are scaled to their own volumes. This missed its check. In 16 scored cases in glasses of metals alone, the main method's mean barrier was on average 48% from the measured activation energy of diffusion (Hahn et al., 1987; Dörner and Mehrer, 1991; Sharma et al., 1994; Faupel et al., 2003; Rigoni et al., 2024), and too low in all, where our mark was 20%. So these single hops' barriers and rates shouldn't be taken for those of long-range diffusion. Changes between guests in one glass were off by a mean of 0.18 eV, or 65% of their measured size, and 8 of the 8 over 0.3 eV had the right sign. Ag's mean barrier in CuZr was 32% over a doubtful measurement that we had set aside beforehand. No solution energy was checked. Sites differ, so in nitrides and carbides a case's mean solution energy has a standard error of about 0.24 eV (34% of its typical size), and its mean barrier one of 0.23 eV (18%). In other hosts those are 0.16 eV (26%) and 0.18 eV (16%)."], "members": [{"member": "Li", "r²SCAN": 0.7, "PBEsol": 0.66, "RPBE": 0.57}, {"member": "B", "r²SCAN": 0.81, "PBEsol": 0.87, "RPBE": 0.79}, {"member": "Na", "note": "In 3 of 6 places it took a host atom's site.", "r²SCAN": 1.11, "PBEsol": 1.09}, {"member": "Mg", "note": "In 2 of 6 places it took a host atom's site.", "r²SCAN": 0.73, "PBEsol": 0.67, "RPBE": 0.64}, {"member": "Al", "note": "In 1 of 6 places it took a host atom's site. Its record has doubts on 1 of 6 places.", "r²SCAN": 0.76, "PBEsol": 0.67, "RPBE": 0.64}, {"member": "Si", "note": "In 1 of 6 places it took a host atom's site.", "r²SCAN": 0.9, "PBEsol": 0.86, "RPBE": 0.83}, {"member": "P", "note": "Its record has doubts on 1 of 6 places.", "PBEsol": 0.99, "RPBE": 0.96}, {"member": "K", "note": "In 3 of 6 places it took a host atom's site.", "r²SCAN": 0.94, "PBEsol": 0.89, "RPBE": 0.83}, {"member": "Ti", "note": "In 2 of 6 places it took a host atom's site.", "r²SCAN": 0.7, "PBEsol": 0.7, "RPBE": 0.64}, {"member": "V", "note": "In 2 of 6 places it took a host atom's site.", "r²SCAN": 0.79, "PBEsol": 0.75, "RPBE": 0.71}, {"member": "Cr"}, {"member": "Mn"}, {"member": "Fe"}, {"member": "Co"}, {"member": "Ni"}, {"member": "Cu", "note": "Its record has doubts on 1 of 6 places.", "r²SCAN": 0.71, "PBEsol": 0.73, "RPBE": 0.68}, {"member": "Zn", "note": "In 1 of 6 places it took a host atom's site. Its record has doubts on 1 of 6 places.", "r²SCAN": 0.73, "PBEsol": 0.69, "RPBE": 0.63}, {"member": "Ga", "note": "In 1 of 6 places it took a host atom's site. Its record has doubts on 1 of 6 places.", "r²SCAN": 0.8, "PBEsol": 0.76, "RPBE": 0.74}, {"member": "Ge", "note": "In 1 of 6 places it took a host atom's site. Its record has doubts on 1 of 6 places.", "r²SCAN": 0.8, "PBEsol": 0.71, "RPBE": 0.7}, {"member": "Y", "note": "In 4 of 6 places it took a host atom's site. Its record has doubts on 1 of 6 places.", "PBEsol": 1.54, "RPBE": 1.4}, {"member": "Zr", "note": "In 5 of 6 places it took a host atom's site.", "r²SCAN": 1.31, "PBEsol": 1.3, "RPBE": 1.21}, {"member": "Nb", "note": "In 1 of 6 places it took a host atom's site. Its record has doubts on 1 of 6 places.", "r²SCAN": 0.77, "PBEsol": 0.75, "RPBE": 0.69}, {"member": "Mo", "note": "In 2 of 6 places it took a host atom's site.", "r²SCAN": 0.87, "PBEsol": 0.9, "RPBE": 0.84}, {"member": "Ru", "note": "In 1 of 6 places it took a host atom's site. Its record has doubts on 1 of 6 places.", "r²SCAN": 0.75, "PBEsol": 0.66, "RPBE": 0.62}, {"member": "Rh", "note": "In 1 of 6 places it took a host atom's site. Its record has doubts on 2 of 6 places.", "r²SCAN": 0.79, "PBEsol": 0.8, "RPBE": 0.71}, {"member": "Pd", "note": "In 1 of 6 places it took a host atom's site. Its record has doubts on 2 of 6 places.", "r²SCAN": 0.76, "PBEsol": 0.77, "RPBE": 0.71}, {"member": "Ag", "note": "In 3 of 6 places it took a host atom's site. Its record has doubts on 2 of 6 places.", "r²SCAN": 1.02, "PBEsol": 0.96, "RPBE": 0.89}, {"member": "In", "note": "In 2 of 6 places it took a host atom's site. Its record has doubts on 2 of 6 places.", "r²SCAN": 0.85, "PBEsol": 0.73, "RPBE": 0.72}, {"member": "Sn", "note": "In 3 of 6 places it took a host atom's site. Its record has doubts on 1 of 6 places.", "r²SCAN": 1.14, "PBEsol": 1.12, "RPBE": 1.04}, {"member": "Sb", "note": "In 2 of 6 places it took a host atom's site. Its record has doubts on 1 of 6 places.", "r²SCAN": 0.98, "RPBE": 0.92}, {"member": "La", "note": "In 5 of 6 places it took a host atom's site.", "r²SCAN": 1.43, "PBEsol": 1.46}, {"member": "Hf", "note": "In 5 of 6 places it took a host atom's site. Its record has doubts on 1 of 6 places.", "r²SCAN": 0.98, "PBEsol": 0.92, "RPBE": 0.92}, {"member": "Ta", "note": "In 1 of 6 places it took a host atom's site.", "r²SCAN": 0.88, "PBEsol": 0.92, "RPBE": 0.84}, {"member": "W", "note": "In 2 of 6 places it took a host atom's site. Its record has doubts on 1 of 6 places.", "r²SCAN": 0.91, "PBEsol": 0.93, "RPBE": 0.85}, {"member": "Re", "note": "In 1 of 6 places it took a host atom's site.", "r²SCAN": 0.82, "PBEsol": 0.82, "RPBE": 0.76}, {"member": "Ir", "note": "In 1 of 6 places it took a host atom's site. Its record has doubts on 2 of 6 places.", "r²SCAN": 0.78, "PBEsol": 0.7, "RPBE": 0.67}, {"member": "Pt", "note": "In 2 of 6 places it took a host atom's site. Its record has doubts on 1 of 6 places.", "r²SCAN": 0.96, "PBEsol": 0.9, "RPBE": 0.83}, {"member": "Au", "note": "In 3 of 6 places it took a host atom's site. Its record has doubts on 2 of 6 places.", "r²SCAN": 0.94, "PBEsol": 0.92, "RPBE": 0.86}]}, {"quantity": "the mean energy at that hop's top, against the guest's element, in eV", "methods_and_checks": ["Plane-wave PAW DFT, on paths that a learned potential proposed, in cells of 100 to 120 atoms that learned potentials quenched. The other methods are single points on them, and PBEsol's and RPBE's are scaled to their own volumes. This missed its check. In 16 scored cases in glasses of metals alone, the main method's mean barrier was on average 48% from the measured activation energy of diffusion (Hahn et al., 1987; Dörner and Mehrer, 1991; Sharma et al., 1994; Faupel et al., 2003; Rigoni et al., 2024), and too low in all, where our mark was 20%. So these single hops' barriers and rates shouldn't be taken for those of long-range diffusion. Changes between guests in one glass were off by a mean of 0.18 eV, or 65% of their measured size, and 8 of the 8 over 0.3 eV had the right sign. Ag's mean barrier in CuZr was 32% over a doubtful measurement that we had set aside beforehand. No solution energy was checked. Sites differ, so in nitrides and carbides a case's mean solution energy has a standard error of about 0.24 eV (34% of its typical size), and its mean barrier one of 0.23 eV (18%). In other hosts those are 0.16 eV (26%) and 0.18 eV (16%)."], "members": [{"member": "Li", "r²SCAN": 1.43, "PBEsol": 1.41, "RPBE": 1.26}, {"member": "B", "r²SCAN": 0.09, "PBEsol": 0.16, "RPBE": 0.15}, {"member": "Na", "note": "In 3 of 6 places it took a host atom's site.", "r²SCAN": 3.01, "PBEsol": 3.09, "RPBE": 2.88}, {"member": "Mg", "note": "In 2 of 6 places it took a host atom's site.", "r²SCAN": 1.55, "PBEsol": 1.53, "RPBE": 1.4}, {"member": "Al", "note": "In 1 of 6 places it took a host atom's site. Its record has doubts on 1 of 6 places.", "r²SCAN": 0.44, "PBEsol": 0.47, "RPBE": 0.4}, {"member": "Si", "note": "In 1 of 6 places it took a host atom's site.", "r²SCAN": -0.27, "PBEsol": -0.38, "RPBE": -0.26}, {"member": "P", "note": "Its record has doubts on 1 of 6 places.", "r²SCAN": -1.49, "PBEsol": -1.46, "RPBE": -1.26}, {"member": "K", "note": "In 3 of 6 places it took a host atom's site.", "r²SCAN": 4.66, "PBEsol": 4.57, "RPBE": 4.6}, {"member": "Ti", "note": "In 2 of 6 places it took a host atom's site.", "PBEsol": 1.26, "RPBE": 1.2}, {"member": "V", "note": "In 2 of 6 places it took a host atom's site.", "PBEsol": 1.49, "RPBE": 1.38}, {"member": "Cr"}, {"member": "Mn"}, {"member": "Fe"}, {"member": "Co"}, {"member": "Ni"}, {"member": "Cu", "note": "Its record has doubts on 1 of 6 places.", "r²SCAN": 0.74, "PBEsol": 0.79, "RPBE": 0.73}, {"member": "Zn", "note": "In 1 of 6 places it took a host atom's site. Its record has doubts on 1 of 6 places.", "r²SCAN": 0.65, "PBEsol": 0.69, "RPBE": 0.65}, {"member": "Ga", "note": "In 1 of 6 places it took a host atom's site. Its record has doubts on 1 of 6 places.", "r²SCAN": 0.12, "PBEsol": 0.19, "RPBE": 0.24}, {"member": "Ge", "note": "In 1 of 6 places it took a host atom's site. Its record has doubts on 1 of 6 places.", "r²SCAN": -0.24, "PBEsol": -0.31, "RPBE": -0.17}, {"member": "Y", "note": "In 4 of 6 places it took a host atom's site. Its record has doubts on 1 of 6 places.", "r²SCAN": 2.53, "PBEsol": 2.4, "RPBE": 2.27}, {"member": "Zr", "note": "In 5 of 6 places it took a host atom's site.", "r²SCAN": 1.97, "PBEsol": 1.87, "RPBE": 1.79}, {"member": "Nb", "note": "In 1 of 6 places it took a host atom's site. Its record has doubts on 1 of 6 places.", "r²SCAN": 1.81, "PBEsol": 1.76, "RPBE": 1.67}, {"member": "Mo", "note": "In 2 of 6 places it took a host atom's site.", "r²SCAN": 1.67, "PBEsol": 1.66, "RPBE": 1.55}, {"member": "Ru", "note": "In 1 of 6 places it took a host atom's site. Its record has doubts on 1 of 6 places.", "r²SCAN": 0.05, "PBEsol": 0.16, "RPBE": 0.0}, {"member": "Rh", "note": "In 1 of 6 places it took a host atom's site. Its record has doubts on 2 of 6 places.", "r²SCAN": -0.4, "PBEsol": -0.24, "RPBE": -0.38}, {"member": "Pd", "note": "In 1 of 6 places it took a host atom's site. Its record has doubts on 2 of 6 places.", "r²SCAN": -0.1, "PBEsol": -0.03, "RPBE": -0.09}, {"member": "Ag", "note": "In 3 of 6 places it took a host atom's site. Its record has doubts on 2 of 6 places.", "r²SCAN": 1.54, "PBEsol": 1.45, "RPBE": 1.41}, {"member": "In", "note": "In 2 of 6 places it took a host atom's site. Its record has doubts on 2 of 6 places.", "r²SCAN": 0.94, "PBEsol": 0.94, "RPBE": 1.03}, {"member": "Sn", "note": "In 3 of 6 places it took a host atom's site. Its record has doubts on 1 of 6 places.", "r²SCAN": 0.58, "PBEsol": 0.65, "RPBE": 0.65}, {"member": "Sb", "note": "In 2 of 6 places it took a host atom's site. Its record has doubts on 1 of 6 places.", "r²SCAN": 0.21, "PBEsol": 0.3, "RPBE": 0.35}, {"member": "La", "note": "In 5 of 6 places it took a host atom's site.", "r²SCAN": 2.71, "PBEsol": 2.67, "RPBE": 2.52}, {"member": "Hf", "note": "In 5 of 6 places it took a host atom's site. Its record has doubts on 1 of 6 places.", "r²SCAN": 1.77, "PBEsol": 1.7, "RPBE": 1.66}, {"member": "Ta", "note": "In 1 of 6 places it took a host atom's site.", "r²SCAN": 2.09, "PBEsol": 2.07, "RPBE": 1.96}, {"member": "W", "note": "In 2 of 6 places it took a host atom's site. Its record has doubts on 1 of 6 places.", "r²SCAN": 2.16, "PBEsol": 2.12, "RPBE": 2.0}, {"member": "Re", "note": "In 1 of 6 places it took a host atom's site.", "r²SCAN": 1.04, "PBEsol": 1.14}, {"member": "Ir", "note": "In 1 of 6 places it took a host atom's site. Its record has doubts on 2 of 6 places.", "r²SCAN": -0.75, "PBEsol": -0.53, "RPBE": -0.7}, {"member": "Pt", "note": "In 2 of 6 places it took a host atom's site. Its record has doubts on 1 of 6 places.", "r²SCAN": -0.95, "PBEsol": -0.75, "RPBE": -0.9}, {"member": "Au", "note": "In 3 of 6 places it took a host atom's site. Its record has doubts on 2 of 6 places.", "r²SCAN": 0.2, "PBEsol": 0.23, "RPBE": 0.21}]}]}